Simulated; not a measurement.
{"formula": "HfSn(PO4)2", "space_group": "C2/m", "property": "Seebeck coefficient against doping and temperature", "of": {"carriers": "holes"}, "method": {"name": "Boltzmann equation at a constant relaxation time, on r²SCAN's bands with spin–orbit coupling", "program": "The DFT code and BoltzTraP2 26.3.1", "known_error": "In our only tests with gaps over 1 eV in r²SCAN, on three oxides and TiCoSb, whose gaps reach 2.2 eV, it fell short of all 14 measured coefficients, typically by a third."}, "notes": ["BoltzTraP2 interpolated the bands from 285 k-points that symmetry leaves distinct, and misses further points near the edges by about 1 meV.", "Each mass is that of one parabolic band with as many holes and the same conductivity or Seebeck coefficient.", "The values without an axis are for grains of all orientations side by side. In so low a symmetry the axes are the conductivity's principal ones, which are found anew at each doping and temperature.", "While one sign of carrier conducts, the coefficient depends on how the relaxation time changes with energy, and not on its length. The second set of values has scattering in proportion to the density of states, which in doped crystals missed measurements by more, nearly always falling short, and sometimes had the wrong sign.", "The highest power factor is sought among the dopings of 10¹⁷ to 10²¹ per cm³ that give the coefficient the carriers' own sign, and leave the Fermi level within 0.5 eV of the gap.", "Doping only moves the Fermi level in the static crystal's bands, which is crude at 10²¹ per cm³. Phonon drag and polarons are left out, and whether the crystal can be so doped or so heated isn't calculated.", "The remaining notes are on the crystal's structure and ground state.", "The gap in r²SCAN is typically 20 to 30% too narrow, by our tests."], "structure": {"cell": {"a": 8.341, "b": 5.349, "c": 7.483, "beta": 89.74}, "sites": [["Hf", "2a", 0, 0, 0], ["Sn", "2c", 0, 0, 0.5], ["P", "4i", 0.3559, 0, 0.7721], ["O", "4i", 0.2329, 0, 0.9249], ["O", "4i", 0.2845, 0, 0.5877], ["O", "8j", 0.0371, 0.2639, 0.2017]], "relaxed_in": "r²SCAN", "starting_structure": "a calculated one from the Alexandria database"}, "values": {"net_doping_per_cm3": [1e+18, 1e+19, 1e+20, 1e+21], "seebeck_coefficient_microvolt_per_K": {"300 K": [628, 431, 241, 95], "600 K": [725, 527, 331, 146], "900 K": [763, 565, 367, 171]}, "seebeck_coefficient_with_scattering_by_density_of_states_microvolt_per_K": {"300 K": [554, 356, 168, 37], "600 K": [656, 458, 262, 90], "900 K": [713, 515, 318, 132]}, "seebeck_coefficient_by_axis_microvolt_per_K": {"best conducting": {"300 K": [635, 438, 248, 103], "600 K": [732, 534, 337, 150], "900 K": [766, 568, 370, 172]}, "second": {"300 K": [629, 431, 241, 92], "600 K": [727, 528, 332, 149], "900 K": [768, 569, 372, 177]}, "third": {"300 K": [606, 408, 215, 55], "600 K": [690, 492, 295, 112], "900 K": [737, 538, 341, 149]}}, "conductivity_over_relaxation_time_1e18_per_ohm_m_s": {"300 K": [0.016, 0.16, 1.5, 12], "600 K": [0.011, 0.11, 1.1, 9.3], "900 K": [0.0085, 0.084, 0.83, 7.3]}, "conductivity_over_relaxation_time_by_axis_1e18_per_ohm_m_s": {"best conducting": {"300 K": [0.028, 0.28, 2.8, 23], "600 K": [0.022, 0.22, 2.1, 18], "900 K": [0.017, 0.17, 1.6, 15]}, "second": {"300 K": [0.011, 0.11, 1.0, 7.9], "600 K": [0.0078, 0.077, 0.76, 6.4], "900 K": [0.0059, 0.059, 0.58, 5.1]}, "third": {"300 K": [0.008, 0.08, 0.74, 4.1], "600 K": [0.0045, 0.044, 0.42, 3.0], "900 K": [0.0029, 0.029, 0.28, 2.2]}}, "fermi_level_below_the_valence_band_top_eV": {"300 K": [-0.12, -0.06, 0.0, 0.1], "600 K": [-0.32, -0.2, -0.08, 0.07], "900 K": [-0.53, -0.35, -0.17, 0.02]}, "conductivity_mass_in_electron_masses": {"300 K": [1.8, 1.8, 1.9, 2.4], "600 K": [2.5, 2.5, 2.6, 3.0], "900 K": [3.3, 3.3, 3.4, 3.9]}, "seebeck_mass_in_electron_masses": {"300 K": [2.8, 2.9, 2.9, 3.4], "600 K": [3.0, 3.0, 3.0, 2.9], "900 K": [2.7, 2.7, 2.7, 2.5]}, "highest_power_factor_over_relaxation_time_1e10_W_per_m_K2_s": {"300 K": 11, "600 K": 21, "900 K": 22}, "doping_at_that_power_factor_per_cm3": {"300 K": 5e+20, "600 K": 7e+20, "900 K": 8e+20}, "seebeck_coefficient_at_that_power_factor_microvolt_per_K": {"300 K": 136, "600 K": 175, "900 K": 190}, "gap_of_these_bands_eV": 4.22}, "ground_state": {"method": "r²SCAN", "program": "dft", "energy_above_hull_meV_per_atom": 55, "magnetic_order": "none"}, "notes_on_the_results": {"notes": ["The bands have a gap of 4.22 eV, against a gap of 4.28 eV without spin–orbit coupling.", "Within 0.3 eV of their top, the valence bands have maxima at the zone-boundary point k = (0.5, 0.5, 0.5) (2 valleys). Here k is in the reciprocal axes of the conventional cell. Valleys with a barrier of under 15 meV between them count as one."]}, "run_times": {"this_property": ["r²SCAN+SOC single point with band energies, 2 runs (12 atoms, 63 k-points): 19 s (bands at 72 k-points) and 35 s (bands at 249 k-points) on 16 vCPUs (AMD EPYC).", "BoltzTraP2, band interpolation and Boltzmann transport (12 atoms, 8 bands, 285 irreducible k-points): 5 s on 4 vCPUs (AMD EPYC).", "BoltzTraP2, band interpolation and search for valleys (12 atoms, 8 bands, 285 irreducible k-points): 2 s on 4 vCPUs (AMD EPYC).", "Together these used 15 vCPU-minutes."]}}